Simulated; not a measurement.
{"material": "amorphous Ta₉₄Ga₆ oxide", "nominal_atomic_percent": {"Ga": 1.74, "O": 70.93, "Ta": 27.33}, "how_its_cells_were_made": "The learned potential PET-MAD-S 1.6 cooled 6 melts of about 102 atoms (starting temperature 4200 to 4500 K) at 92 to 99 K/ps, with its pressure corrected to DFT's, to 45% of their starting temperature, and then to 300 K in a few ps. VASP, in r²SCAN+rVV10 without spin, then relaxed each glass's atoms and volume at 0 K. Springs kept the hot anions from pairing. So fast a quench leaves more disorder than a real glass has, and the composition may really crystallise or unmix.", "cell": "Number 1 of 6. One cell's values scatter about the glass's.", "atoms_in_the_cell": {"Ga": 2, "O": 73, "Ta": 28}, "structure": {"method": "A learned potential's quench, last relaxed in r²SCAN+rVV10 by our DFT code.", "cubic_cell_side_angstrom": 11.523, "positions_angstrom": {"Ga": [[4.16, 5.39, 7.71], [6.03, 6.84, 4.2]], "O": [[8.11, 3.8, 8.05], [1.1, 4.32, 3.17], [9.85, 1.45, 6.19], [10.4, 6.89, 9.95], [4.5, 1.74, 0.06], [5.2, 9.29, 8.07], [4.84, 9.99, 5.32], [1.14, 4.73, 9.64], [1.32, 7.76, 9.81], [2.39, 9.7, 8.83], [10.13, 3.29, 3.97], [3.98, 4.68, 0.85], [6.62, 4.51, 0.02], [0.87, 8.64, 0.58], [5.13, 0.9, 3.74], [4.45, 9.07, 2.65], [8.46, 1.97, 2.37], [7.66, 0.42, 4.01], [5.79, 4.87, 7.14], [4.76, 7.26, 5.42], [6.28, 2.66, 9.61], [5.79, 5.81, 2.64], [0.42, 4.34, 5.78], [8.01, 5.92, 9.83], [3.4, 2.51, 2.4], [9.15, 9.62, 10.69], [8.67, 9.88, 5.16], [6.11, 3.08, 2.45], [6.14, 8.86, 11.37], [9.41, 0.97, 10.22], [2.72, 4.74, 6.69], [8.95, 3.29, 10.91], [7.18, 1.16, 0.52], [7.0, 11.37, 9.38], [7.23, 5.78, 5.0], [1.32, 0.96, 2.24], [2.21, 11.5, 11.18], [0.57, 6.35, 7.39], [2.09, 2.88, 11.49], [1.74, 2.53, 7.65], [2.01, 6.16, 0.13], [10.75, 2.8, 1.32], [10.13, 0.1, 0.95], [7.6, 8.39, 9.23], [10.49, 5.91, 3.76], [11.44, 9.0, 7.76], [3.8, 4.78, 4.09], [4.98, 10.9, 10.69], [10.93, 3.29, 7.84], [11.2, 5.49, 0.93], [1.34, 6.61, 4.81], [3.47, 7.15, 7.81], [3.36, 8.91, 0.0], [10.34, 0.61, 3.67], [0.16, 10.07, 2.57], [2.48, 10.9, 4.13], [11.5, 10.31, 10.61], [2.37, 8.9, 6.35], [7.59, 2.93, 5.25], [6.91, 8.33, 3.62], [10.14, 7.87, 0.64], [8.82, 4.71, 2.07], [11.46, 10.37, 5.33], [7.77, 7.01, 0.67], [9.08, 9.57, 2.22], [6.42, 10.74, 2.18], [10.14, 7.79, 5.87], [0.88, 1.29, 5.33], [9.21, 10.42, 7.84], [9.34, 5.19, 6.31], [3.87, 4.78, 9.44], [11.42, 0.28, 8.31], [3.87, 11.31, 1.67]], "Ta": [[10.16, 9.61, 6.34], [10.0, 10.94, 9.48], [8.74, 7.57, 10.6], [0.24, 6.95, 11.34], [7.82, 9.9, 3.48], [0.1, 1.63, 7.06], [6.64, 1.19, 2.54], [1.0, 4.29, 7.83], [10.79, 6.05, 5.59], [1.87, 9.72, 10.58], [9.13, 1.87, 4.51], [10.81, 4.44, 2.47], [1.48, 8.02, 7.9], [7.26, 5.42, 1.45], [10.68, 9.75, 1.05], [2.71, 4.61, 10.88], [1.99, 4.95, 4.76], [5.95, 1.14, 10.61], [6.27, 9.67, 9.56], [7.48, 4.48, 6.31], [0.6, 0.06, 3.82], [4.45, 4.0, 2.49], [4.2, 8.62, 6.54], [4.22, 10.74, 3.67], [7.67, 4.06, 9.83], [4.77, 9.7, 0.88], [2.66, 1.34, 0.94], [9.38, 1.79, 0.63]]}}, "density": {"method": "The volume that VASP's r²SCAN+rVV10 gave after the learned potential's quench.", "known_error": "It was 4% from the measured density (root mean square) in 45 oxide glasses and dense films.", "g_per_cm3": 6.92}, "thermal_conductivity": {"method": "Calculated by the harmonic theory of Allen and Feldman, in r²SCAN+rVV10 without spin, by our plane-wave PAW DFT code. That relaxed the cell's atoms again at its volume, to 0.003 eV/Å, and found its force constants by perturbation theory, at 500 eV and Γ. They were interpolated to 4×4×4 wavevectors, with the long-ranged forces of the Born charges. A mode's diffusivity sums its couplings to the others by the heat flux, and we gave that sum's delta function a Gaussian's standard deviation of 1.1 meV, which is four spacings of the lower half of the modes. The modes have Bose–Einstein statistics, and the structure is frozen at every temperature. Anharmonicity, the long free paths of sound waves, any electrons' heat and a film's interfaces are left out.", "known_error": "It usually reads low, and it failed its check on films. For about 55 bulk oxide glasses at room temperature, it gave a median 0.8 of the measured value, and 0.65 to 1.1 for eight in ten. About a quarter of those were measured as diffusivities, which we multiplied by our own heat capacities. For 19 oxide and nitride films the median was 0.8 too, but that range was 0.5 to 1.6, and it predicted the changes between one laboratory's films no better than assuming none. In–Zn and In–Ga–Zn oxides read 0.45 to 0.75, and no oxide of Hf or Zr could be checked. Other temperatures are nearly unchecked, and the cold values can be much lower still, as Si₃N₄'s was at 100 K.", "at_300_k_w_per_m_k": 0.562, "along_x_y_and_z_at_300_k_w_per_m_k": [0.576, 0.558, 0.552], "by_temperature_w_per_m_k": {"100 K": 0.301, "150 K": 0.4, "200 K": 0.47, "250 K": 0.523, "300 K": 0.562, "400 K": 0.615, "500 K": 0.646, "600 K": 0.666}}, "dielectric_response": {"method": "Perturbation theory in r²SCAN+rVV10 by our DFT code, on a shifted 2×2×2 mesh, with the ions' part from the harmonic modes at Γ. One soft mode can dominate that part in a cell.", "known_error": "These weren't themselves checked against measurements. In 356 oxide cells both constants were a median 2% above those of a method in VASP, whose static constant erred by about 25% against measured oxides. That one was 1.6 to 1.8 times too high for five of nine films with much La or Zr, and only 0.4 to 0.6 of the four highest measured constants, those of Nb₂O₅, SrTa₂O₆, LaLuO₃ and a bismuth borate.", "electronic_dielectric_constant": 3.95, "static_dielectric_constant": 15.8, "mean_born_charges_e": {"Ga": 3.68, "O": -2.39, "Ta": 5.96}}, "run_times": ["r²SCAN+rVV10 relaxation, perturbation theory with a field and Allen–Feldman sums in our DFT code (103 atoms): 696 s on 16 vCPUs (AMD EPYC)."]}